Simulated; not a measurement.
{"formula": "NiNb3Se6", "space_group": "P6_322", "property": "surface energy and work function", "of": {"face": "(1 0 -1 0)", "termination": "half a plane of Nb2Se4, with NiNb2Se4 at 1.73 Å beneath it as cut"}, "method": {"name": "r²SCAN on a slab", "program": "dft", "known_error": "In our r²SCAN tests on four faces of Fe and Ni, work functions were 0.25 to 1.0 eV too low, and Fe's mean surface energy matched measurement; other magnets' are untested."}, "notes": ["Those differ slightly, which adds to the error of any difference between the runs, and can by itself fail a check.", "The slab was started in the crystal's magnetic order, and no other was tried at the face.", "The surface stress is rough: in our test on one face of a metal, it went from 0.8 to 1.9 N/m with the mesh and the thickness.", "The moments are sizes, for each element's outermost atoms, however deep those lie. Each is within a sphere whose radius is about 0.4 of its atom's shortest bond, so a change in that bond at the face changes the value by that alone.", "The cut leaves half of one plane on each side, and a face that ends in a whole plane can have very different values.", "The cut breaks 13.1 Nb–Se (2.60 to 2.63 Å), 10.5 Nb–Nb (3.49 Å) and 5.3 Ni–Se (2.52 Å) bonds per nm², for the two new faces together.", "The slab is bare and stoichiometric. A learned potential (PET-OMat) chose its cut and starting positions, from which r²SCAN relaxed it. A reconstruction may have been missed, and no other thickness was tried.", "The remaining notes are on the crystal's structure and ground state.", "Without a U, r²SCAN can turn an insulating sulfide or selenide with moments into a metal, as r²SCAN did GaV₄S₈ in our tests, though most such metals had no gap in HSE06 either.", "r²SCAN can give a metal moments that are too large, or that the real one lacks, and can choose the wrong order."], "caution": "Some of these results are doubtful; see the notes after them.", "structure": {"cell": {"a": 6.048, "c": 12.575}, "sites": [["Ni", "2c", "1/3", "2/3", 0.25], ["Nb", "2a", 0, 0, 0], ["Nb", "4f", "1/3", "2/3", 0.5007], ["Se", "12i", 0.0023, 0.3332, 0.8682]], "relaxed_in": "r²SCAN", "starting_structure": "a calculated one from the Materials Project", "slab": {"atoms": 40, "thickness_A": 10.5, "surface_cell": {"a": 6.05, "b": 12.58, "gamma": 90.0}}}, "values": {"surface_energy_J_per_m2": 1.0, "work_function_eV": 5.31, "tensile_surface_stress_averaged_over_directions_N_per_m": 0.6, "outer_atoms_move_out_from_slab_middle_A": {"Se": {"least": -0.31, "greatest": 0.03}, "Nb": -1.57}, "moment_within_spheres_of_topmost_atoms_μB": {"Ni": 0.05}, "their_moment_within_spheres_in_the_crystal_μB": {"Ni": 1.14}}, "ground_state": {"method": "r²SCAN", "program": "dft", "energy_above_hull_meV_per_atom": 6, "magnetic_order": "antiferromagnetic"}, "notes_on_the_results": {"notes": ["Relaxing forms new Nb–Se bonds of 2.73 Å in place of severed ones.", "It moves Nb atoms by up to 2.2 Å, so the values are of a face that has rearranged, and may no longer end as it was cut."]}, "run_times": {"this_property": ["The learned potential PET-OMat, first guess at the structure, which DFT may not use (20 atoms): 11 s on 4 vCPUs (AMD EPYC).", "The learned potential PET-OMat, screening and relaxations of candidate slabs, 3 runs (at most 96 atoms): from 61 s (1 face) to 3.3 min (9 faces) on 16 vCPUs, summing to 5.4 min.", "r²SCAN relaxation in a fixed cell (20 atoms, 36 k-points, spin-polarised, cell with vacuum, 4 steps): 3.0 min on 4 vCPUs (Intel Xeon 6975P-C).", "r²SCAN relaxation in a fixed cell (40 atoms, 24 k-points, spin-polarised, cell with vacuum, 6 steps): 6.7 min on 16 vCPUs (AMD EPYC).", "r²SCAN single point (20 atoms, 81 k-points, spin-polarised, cell with vacuum): 6.1 min on 4 vCPUs (Intel Xeon Platinum 8488C).", "r²SCAN single point (40 atoms, 54 k-points, spin-polarised, cell with vacuum): 6.2 min on 16 vCPUs (AMD EPYC).", "r²SCAN single point (40 atoms, 324 k-points, spin-polarised): 4.7 min on 32 vCPUs (AMD EPYC).", "r²SCAN single point (20 atoms, 486 k-points, spin-polarised): 21 min on 4 vCPUs (Intel Xeon 6975P-C).", "r²SCAN relaxation in a fixed cell, 3 runs (18 k-points, spin-polarised, cell with vacuum): from 4.7 min (60 atoms, 7 steps) to 9.6 min (60 atoms, 12 steps) on 16 vCPUs (AMD EPYC), summing to 20 min.", "r²SCAN single point, 5 runs (spin-polarised): from 3.4 min (40 atoms, 45 k-points, cell with vacuum) to 11 min (60 atoms, 36 k-points, cell with vacuum) on 16 vCPUs, summing to 29 min.", "Together these used 22 vCPU-hours.", "These runs were for 5 cuts of its faces together."]}}